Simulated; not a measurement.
{"formula": "CaEuAuBi", "space_group": "F-43m", "property": "relaxed structure and formation energy", "method": {"name": "r²SCAN+rVV10", "program": "our DFT code"}, "notes": ["A learned potential took the relaxation's first steps, and DFT finished it. No distortion of lower symmetry was looked for, except any that an order of spins or orbitals brings, so the crystal may be unstable against one.", "The hull is built from a list of measured and predicted phases of these elements, in the same method. Most of those were relaxed by a learned potential and then loosely by DFT, which in a few left the potential's cell as it was.", "In our tests the cohesive energies of 22 transition metals missed by 0.4 eV per atom on average, and a compound carries its elements' errors in proportion.", "Without spin–orbit coupling, which lowers free atoms of Tl, Pb, Bi and Po, the cohesive energy is too high.", "Our list of phases has no other structure of this formula, so none was compared.", "r²SCAN can make the volume of a compound of divalent Eu 5% too small."], "caution": "Some of these results are doubtful; see the notes after them.", "values": {"formation_energy_eV_per_atom": -0.947, "energy_above_hull_meV_per_atom": 44, "cohesive_energy_eV_per_atom": 3.69, "band_gap_eV": 0.0, "states_at_fermi_level_per_eV_per_atom": 0.06, "unenhanced_sommerfeld_coefficient_mJ_per_K2_per_mol_of_atoms": 0.15, "density_g_per_cm3": 8.96, "volume_Å3_per_atom": 27.71, "magnetic_order": "ferromagnetic", "kind_of_order_is_decided_in_this_method": true, "net_moment_μB_per_formula_unit": 7.0, "formation_energy_with_spin_orbit_eV_per_atom": -0.931, "band_gap_with_spin_orbit_eV": 0.0, "states_at_fermi_level_with_spin_orbit_per_eV_per_atom": null, "dimensions_of_bonding": 3, "is_polar": false, "nearest_neighbours_Å": {"Ca–Bi": 3.3, "Eu–Au": 3.3}, "neighbours": {"Ca": "4 Bi at 3.30 Å, 4 Au at 3.30 Å and 6 Eu at 3.81 Å", "Eu": "4 Au at 3.30 Å, 4 Bi at 3.30 Å and 6 Ca at 3.81 Å", "Au": "4 Eu at 3.30 Å and 4 Ca at 3.30 Å", "Bi": "4 Ca at 3.30 Å and 4 Eu at 3.30 Å"}, "shortest_distances_of_other_pairs_Å": {"Au–Bi": 3.81}, "lowest_mixture_of_other_formulas": [{"formula": "Ca5AuBi3", "space_group": "Cmc2_1", "share_of_atoms": 0.45, "formation_energy_eV_per_atom": -1.041, "structure_is_from": "our own calculations"}, {"formula": "Eu4Bi3", "space_group": "I-43d", "share_of_atoms": 0.233, "formation_energy_eV_per_atom": -1.138, "structure_is_from": "the Materials Project"}, {"formula": "EuAu2", "space_group": "Imma", "share_of_atoms": 0.2, "formation_energy_eV_per_atom": -0.801, "structure_is_from": "the Materials Project"}, {"formula": "Eu3Au4", "space_group": "R-3", "share_of_atoms": 0.117, "formation_energy_eV_per_atom": -0.83, "structure_is_by_analogy": true}], "energy_above_that_mixture_meV_per_atom": 44}, "structure": {"cell": {"a": 7.625}, "sites": [["Ca", "4a", 0, 0, 0], ["Eu", "4b", 0.5, 0.5, 0.5], ["Au", "4c", 0.25, 0.25, 0.25], ["Bi", "4d", 0.75, 0.75, 0.75]], "relaxed_in": "r²SCAN+rVV10", "before_relaxation": {"source": "a calculated one from the Open Quantum Materials Database", "space_group": "F-43m", "cell": {"a": 7.642}, "sites": [["Ca", "4a", 0, 0, 0], ["Eu", "4b", 0.5, 0.5, 0.5], ["Au", "4c", 0.25, 0.25, 0.25], ["Bi", "4d", 0.75, 0.75, 0.75]]}}, "notes_on_the_results": {"notes": ["The values with spin–orbit coupling rest on a further run, with no atom moved and the spins started along c. All the others leave it out. In our tests on six compounds, our DFT code and VASP differed by 0.01 eV per atom on average in the coupling's effect on the formation energy. Its states at the Fermi level have no value with spin–orbit coupling, since the further runs, on their own k-points, don't agree well enough with the ground state.", "The states at the Fermi level are averaged over about 0.1 eV. Its bands overlap so little that this average may be what gives it most of them, so they and the Sommerfeld coefficient are only rough.", "The formation energy is relative to fcc Ca, distorted bcc Eu (antiferromagnetic in r²SCAN+rVV10), fcc Au and rhombohedral Bi.", "It has no gap, as the valence and conduction bands overlap, by at least 0.06 eV. r²SCAN puts europium's filled 4f states too high, which often closes a gap, and then makes its magnetic order unreliable. In that functional the crystal's electrons nearly fill whole bands, so the real one may well be a semiconductor.", "With spin–orbit coupling it has no gap, as the valence and conduction bands, of both spins together, overlap by at least 0.08 eV. Without it there is none, as they overlap by at least 0.06 eV. The two overlaps come from different k-points, so a change in them needn't all be the coupling's.", "r²SCAN+rVV10 can choose the wrong magnetic order in a metal."], "on_the_method": {"known_error": "On compounds with a large volume per atom in our tests, it missed measured formation enthalpies by 0.06 eV per atom and volumes by 1.7% on average. Its competing phases and elements may have used any of our builds. Put on one zero, their energies agreed within 0.13 meV per atom in nine of ten, but about one magnetic run in fifty ended in another state."}}, "run_times": {"relaxation_and_ground_state": ["The learned potential PET-OMat, first guess at the structure, which DFT may not use (4 atoms): 9 s on 4 vCPUs (AMD EPYC).", "Our DFT code, r²SCAN+rVV10 single point, 5 runs (spin-polarised): from 14 s (4 atoms, 432 k-points, light settings) to 48 s (8 atoms, 216 k-points, light settings) on 4 vCPUs (Intel Xeon), summing to 2.0 min.", "Our DFT code, r²SCAN+rVV10 single point, 3 runs (spin-polarised): from 16 s (8 atoms, 256 k-points, light settings) to 61 s (8 atoms, 1,000 k-points) on 16 vCPUs (Intel Xeon), summing to 2.1 min.", "Our DFT code, r²SCAN+rVV10 relaxation (4 atoms, 7×7×7 k-mesh, spin-polarised, 4 steps): 18 s on 4 vCPUs (Intel Xeon).", "Our DFT code, r²SCAN+rVV10 relaxation (4 atoms, 2,000 k-points, spin-polarised, 4 steps): 22 s on 16 vCPUs (Intel Xeon).", "Our DFT code, r²SCAN+rVV10 single point with band energies, 4 runs (4 atoms, 2,000 k-points, spin-polarised): from 14 s (bands at 72 k-points) to 32 s (bands at 234 k-points) on 16 vCPUs (Intel Xeon), summing to 87 s.", "Our DFT code, r²SCAN+rVV10 single point with band energies, 4 runs (4 atoms, 2,000 k-points, spin-polarised): from 38 s (bands at 11 k-points) to 55 s (bands at 38 k-points) on 4 vCPUs (Intel Xeon), summing to 3.0 min.", "Our DFT code, r²SCAN+rVV10 single point with density of states (4 atoms, 11×11×11 k-mesh, spin-polarised): 38 s on 4 vCPUs (Intel Xeon).", "Our DFT code, r²SCAN+rVV10+SOC single point with density of states (4 atoms, 11×11×11 k-mesh): 83 s on 16 vCPUs (Intel Xeon).", "Our DFT code, r²SCAN+rVV10+SOC single point with band energies (4 atoms, 11×11×11 k-mesh, bands at 17 k-points): 41 s on 16 vCPUs (Intel Xeon).", "Together these used 2.0 vCPU-hours."]}}